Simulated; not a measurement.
{"formula": "MgPd2Bi", "space_group": "Fm-3m", "property": "optical response and colour of a metal", "method": {"name": "r²SCAN", "program": "dft", "known_error": "In our tests on 21 metals, its reflectance near 633 nm missed the measured one by 4 percentage points in the median, but by 19 to 28 in copper, TiN and AuAl₂, and in an earlier test by 38 in VN."}, "notes": ["The spectrum is that of independent particles, without local fields or spin–orbit coupling. The free electrons' damping isn't calculated, but taken as 0.1 eV. The transitions between bands are smeared by 0.1 eV, and their lifetimes, which would smooth peaks and dips, are left out.", "A reflectance is a flat surface's at normal incidence, and the colour is that of its mirror reflection in daylight. They and ε are means over polarisations. The film is free-standing and has that mean ε, and the sunlight is AM1.5G. The sphere is far smaller than the wavelength, and a value for a range is a mean over photon energy.", "The lowest plasmon is taken as the first energy at which ε₁ rises through zero with an ε₂ under 2, or under 5 if that zero is sharp. The strongest peak of energy loss can lie far higher. Over 8 eV ε₁ often grazes zero, so the plasmon can be many eV wide, and another zero could have counted. Its energy hasn't been tested against measurement."], "structure": {"cell": {"a": 6.643}, "sites": [["Mg", "4a", 0, 0, 0], ["Pd", "8c", 0.25, 0.25, 0.25], ["Bi", "4b", 0.5, 0.5, 0.5]], "relaxed_in": "r²SCAN", "starting_structure": "a calculated one from the Alexandria database"}, "values": {"unscreened_plasma_energy_of_free_electrons_eV": 5.17, "lowest_plasmon_eV": 12.43, "interband_onset_eV": null, "reflectance_percent": {"450 nm": 55, "550 nm": 54, "633 nm": 54, "650 nm": 54}, "permittivity_at_633_nm": {"ε1": 0.98, "ε2": 22}, "interband_ε2": {"0.5 eV": 26, "0.75 eV": 60, "1 eV": 20, "1.25 eV": 14, "1.5 eV": 16, "2 eV": 21, "3 eV": 14, "5 eV": 5.2}, "colour_CIELAB": {"L*": 79, "a*": 1, "b*": -1, "C*": 1}, "sunlight_absorbed_by_an_opaque_piece_percent": 41, "daylight_through_a_10_nm_film_percent": 22, "absorption_of_a_small_sphere_in_water_um2_per_um3": {"400 to 700 nm": 15, "700 to 1350 nm": 6.9}, "mean_interband_ε2_from_800_to_2500_nm": 29}, "ground_state": {"method": "r²SCAN", "program": "dft", "energy_above_hull_meV_per_atom": 57, "magnetic_order": "none"}, "notes_on_the_results": {"notes": ["The mean ε₁ first rises through zero at 1.40 eV, but with an ε₂ of 16 that is too damped to count as a plasmon. The lowest zero that is sharp, or has little loss, is the plasmon at 12.43 eV.", "Up to 8 eV, the mean ε₂ of the transitions between bands has local peaks of 65 at 0.7 eV, 22 at 1.9 eV and 8.9 at 6.0 eV. It is already over 1 at 0.3 eV, the lowest energy that is looked at, so no onset is given. A clear window, in which it stays under 1 just above the plasmon, is looked for only where the plasmon lies under 5 eV.", "Between 0.5 and 5 eV, a small sphere of it in water absorbs with its most prominent peak at 4.96 eV, where its cross-section for each volume is 89 μm² per μm³ and ε is −1.7 + 5.4i. The sphere's plasmon needs ε₁ near −3.5 and a small ε₂."]}, "run_times": {"this_property": ["r²SCAN single point with independent-particle optics (4 atoms, 9×9×9 k-mesh, 64 bands, k·p interpolation between the k-points): 24 s on 4 vCPUs (AMD EPYC)."]}}